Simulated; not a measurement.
{"formula": "Cs2LiScCl6", "space_group": "R-3m", "property": "band gap under pressure", "method": {"name": "r²SCAN+rVV10, from cells of slightly less and more volume with the shape and atoms relaxed, at 0 K", "program": "dft", "known_error": "In our tests of r²SCAN on nine mostly stiff crystals without moments, the gap's dE/d ln V was on average 1.0 eV from the measured one and its dE/dP 7 meV per GPa, though a soft crystal's error per GPa can be many times that."}, "notes": ["The remaining notes are on the crystal's structure and ground state.", "The gap of a halide in r²SCAN+rVV10 is typically 25 to 35% too narrow, by our tests."], "caution": "Some of these results are doubtful; see the notes after them.", "values": {"gap_slope_with_pressure_meV_per_GPa": 8.9, "gap_slope_with_log_volume_eV": -0.22, "least_direct_gap_slope_with_log_volume_eV": -0.22, "hydrostatic_bulk_modulus_GPa": 24.2}, "structure": {"cell": {"a": 7.224, "c": 35.647}, "sites": [["Cs", "6c", 0, 0, 0.1261], ["Cs", "6c", 0, 0, 0.2893], ["Li", "6c", 0, 0, 0.4109], ["Sc", "3a", 0, 0, 0], ["Sc", "3b", 0, 0, 0.5], ["Cl", "18h", 0.1588, 0.8412, 0.4583], ["Cl", "18h", 0.1627, 0.8373, 0.0401]], "relaxed_in": "r²SCAN+rVV10", "starting_structure": "a measured one from the Crystallography Open Database"}, "ground_state": {"method": "r²SCAN+rVV10", "program": "dft", "energy_above_hull_meV_per_atom": 0, "band_gap_eV": 4.27, "magnetic_order": "none"}, "notes_on_the_results": {"notes": ["With 2% less and more volume (steps of 0.02 in ln V), and the shape and atoms relaxed, the pressure changes by +0.51 and −0.46 GPa, which is a bulk modulus of 24.2 GPa. Each 1% of volume changes a by 0.35% and c by 0.29%.", "The r²SCAN+rVV10 gap changes by +5 meV when squeezed and by −4 meV when stretched, so dE/d ln V is −0.22 eV and dE/dP is 8.9 meV per GPa.", "The gap stays direct, so the least direct gap has nearly the same slope.", "A slope of under 1 eV in the volume is within the method's error, so even its sign is unsure."]}, "run_times": {"this_property": ["r²SCAN+rVV10 relaxation in a fixed cell, 5 runs (20 atoms, 108 k-points): from 12 s (1 step) to 22 s (3 steps) on 16 vCPUs (AMD EPYC), summing to 83 s.", "r²SCAN+rVV10 single point with band energies, 3 runs (20 atoms, 25 k-points, bands at 8 k-points): 12 to 13 s each on 4 vCPUs (AMD EPYC), summing to 37 s.", "Together these used 25 vCPU-minutes."]}}